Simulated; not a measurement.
{"property": "migration barrier of a dopant or an impurity", "host": "ZrN", "host_structure": "rock-salt", "guest": "W", "defect": "W on a site of Zr, paired with a vacancy of Zr", "definition": "The highest point of the lowest path that was found on which the guest can travel without end in at least one direction, counted from the defect's lowest form (a form is a relaxed local minimum). As for diffusion in equilibrium, the path needn't pass through that form, though a guest that starts there has to get out of it first. Only paths on which the vacancy stays within 4.6 Å of the guest's site count, so the path has any way that the vacancy needs round the guest as well as their exchange. At most one host atom may be on a site of another element, and it has to stay near the guest. It leaves out the energy to form the vacancy.", "method": "Plane-wave PAW DFT in our DFT code, on the host's r²SCAN lattice, with the supercell fixed and all atoms free. Forms were relaxed from many starts and joined by climbing-image elastic bands, in r²SCAN at 420 eV, in 128 sites with 2×2×2 k-points. In all it took 9 relaxations and 12 bands in r²SCAN. r²SCAN's barrier is from single points on the deciding structures, at 520 eV with 4×4×4 k-points. It has no spin polarisation. There is no zero-point, thermal, spin–orbit or added dispersion term.", "known_errors": "r²SCAN missed 10 measured activation energies of solutes in Cu and Al by 0.23 eV on average (at worst 0.56 too low). No other host was checked. The search can miss a lower form or path. A second one, with other random starts and twice the effort, moved 3 of 97 barriers by over 0.1 eV. VASP, on the same structures, came within 0.02 eV of 18 r²SCAN barriers of closed-shell defects in hosts with a gap, on average, and 0.11 at worst.", "doubts": ["Some of these results are doubtful; see the notes after them."], "migration_barrier_eV": {"r2SCAN": 3.88}, "r2SCAN_barrier_is_for_travel": "in all three dimensions", "highest_hop_in_which_the_guest_moves": {"top_over_the_lowest_form_eV": {"r2SCAN": 3.88}, "top_over_its_own_lower_end_in_r2SCAN_as_relaxed_eV": 3.69}, "directions": {"about": "These are r²SCAN's as relaxed, and those by extent count from form A. Directions and planes are in the conventional cell, and stand for their equivalents, which together may span more dimensions than one path does. All but the lowest had a lighter search, and so are upper bounds.", "r2SCAN_barriers_by_extent_of_travel_eV": {"in all three dimensions": 3.92}}, "path": {"about": "Structures and energies here are r²SCAN's as relaxed, before the final single points, and energies count from form A. A letter stands for all of a form's copies by symmetry, and a hop may be taken either way. Up to five of the lowest forms are listed, with those on the path. Other atoms than those named may lie well off their sites.", "forms": {"A": {"r2SCAN_energy_eV": 0.0, "is": "W on a site of Zr, with a site of Zr empty 4.6 Å from its own. Nearest to the guest are 6 N at 2.24 to 2.29 Å."}, "B": {"r2SCAN_energy_eV": 0.22, "is": "W on a site of Zr, with a site of Zr empty 3.2 Å from its own. Nearest to the guest are 6 N at 2.22 to 2.31 Å."}}, "hops": [{"hop": 1, "between": ["B", "B"], "largest_moves": "W by 3.1 Å", "r2SCAN_energies_along_it_eV": [0.22, 0.68, 2.15, 3.69, 3.92, 3.69, 2.17, 0.67, 0.24], "is_the_highest": true, "its_moments_or_occupations_change_on_the_way": true}, {"hop": 2, "between": ["B", "B"], "largest_moves": "Zr by 3.0 Å", "r2SCAN_energies_along_it_eV": [0.22, 0.73, 2.27, 3.6, 3.78, 3.61, 2.14, 0.71, 0.25]}], "a_sequence_of_hops_that_repeats": [1, 2], "at_the_highest_saddle": "Nearest to the guest are 2 N at 1.94 Å and 2 N at 2.19 to 2.22 Å.", "r2SCAN_top_of_the_lowest_path_found_that_passes_through_A_as_relaxed_eV": 4.44}, "r2SCAN_as_relaxed_by_sites_in_the_supercell_eV": {"128": 3.92}, "structures": {"about": "The cells are the host's r²SCAN ones. The atoms are those within 4.5 Å of the guest, in Å from it, as r²SCAN relaxed them. The saddle needn't lie beside the lowest form.", "space_group": "Fm-3m (225)", "conventional_cell_ang": [[4.586, 0.0, 0.0], [0.0, 4.586, 0.0], [0.0, 0.0, 4.586]], "supercell_ang": [[0.0, 9.172, 9.172], [9.172, 0.0, 9.172], [9.172, 9.172, 0.0]], "lowest_form": ["W 0.00 0.00 0.00", "N 0.02 0.02 -2.24", "N 0.02 0.01 2.27", "N -2.26 0.01 0.16", "N 0.02 -2.26 0.16", "N 0.02 2.28 0.16", "N 2.29 0.02 0.16", "Zr -2.23 0.02 -2.11", "Zr 0.02 -2.24 -2.11", "Zr 0.02 2.27 -2.12", "Zr 2.28 0.01 -2.12", "Zr -2.24 -2.25 0.14", "Zr -2.24 2.28 0.14", "Zr 2.29 -2.25 0.14", "Zr 2.28 2.28 0.14", "Zr -2.21 0.01 2.47", "Zr 0.02 -2.21 2.47", "Zr 0.02 2.24 2.47", "Zr 2.24 0.01 2.47", "N -2.27 -2.28 -2.15", "N -2.27 2.31 -2.15", "N 2.31 -2.28 -2.15", "N 2.31 2.31 -2.15", "N -2.27 -2.27 2.43", "N -2.27 2.30 2.43", "N 2.30 -2.27 2.43", "N 2.31 2.30 2.43", "Zr 0.02 0.02 -4.48"], "highest_saddle": ["W 0.00 0.00 0.00", "N -1.37 1.30 -0.45", "N 1.30 -1.37 -0.45", "N 1.03 1.03 1.63", "N -1.08 -1.08 1.61", "Zr 1.21 -1.27 1.95", "Zr -1.27 1.21 1.95", "Zr 1.07 -1.13 -2.69", "Zr -1.13 1.07 -2.69", "N 1.14 1.14 -2.81", "N -1.20 -1.20 -2.82", "Zr -1.15 3.46 -0.46", "Zr 3.46 -1.15 -0.46", "N 1.11 3.51 -0.46", "N 3.51 1.11 -0.46", "Zr -3.53 1.09 -0.46", "Zr 1.09 -3.53 -0.46", "N -3.57 -1.17 -0.47", "N -1.17 -3.57 -0.47", "Zr 1.11 3.38 1.79", "Zr 3.38 1.11 1.79", "Zr -3.43 -1.17 1.79", "Zr -1.17 -3.43 1.79", "N -1.20 3.45 1.84", "N 3.45 -1.20 1.84", "N -3.51 1.13 1.84", "N 1.13 -3.51 1.84", "Zr 1.11 1.11 4.10", "Zr -1.16 -1.16 4.10", "Zr 1.11 3.37 -2.70", "Zr 3.37 1.11 -2.70", "N -1.18 1.13 4.18", "N 1.13 -1.18 4.18"]}, "notes_on_the_results": {"doubts": ["The lowest form has the vacancy as far from the guest as the definition allows, so they may repel, and be kept together only by the definition. r²SCAN's barrier counts from a separation of 4.6 Å, and leaves out any work to bring the vacancy there."]}, "warnings_in_any_run_including_those_set_aside": {"cutoff_below_recommended": "The cutoff of 420 eV is below the recommended 500 eV.", "neb_end_point": "The last end point has a residual force of 0.135 eV/Å, so the barrier from this end point is underestimated.", "neb_electronic_states": "The barrier may be based on energies from two different electronic states."}, "run_times": ["a stretch of the search, which is many r²SCAN relaxations and elastic bands, in our DFT code, 3 runs (127 atoms): 1,545 to 6,101 s each on 16 vCPUs (AMD EPYC).", "r²SCAN single point, at the higher cutoff and on the finer mesh, in our DFT code, 4 runs (127 atoms): 396 to 468 s each on 16 vCPUs (AMD EPYC)."]}